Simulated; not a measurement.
{"series": "The coherent twin boundary on (1 1 1) in fcc Ir, by biaxial strain", "what_changes": "the biaxial strain", "about": "These values are gathered from the members' own records, and the series may have further members that aren't given here. A pair of members is compared in the methods that have both. The methods disagree on it if two put it in opposite orders, each by more than any stated margin, and it's otherwise too close to tell if one is within that margin. Signs are counted likewise. A percentage is null where the mean size is within the margin. Agreement between methods doesn't show that they're right.", "quantities": [{"quantity": "the fault's energy, in mJ/m²", "methods_and_checks": [{"for": ["−2% of biaxial strain", "+2% of biaxial strain"], "about": "r²SCAN relaxed a member in the DFT code, with plane waves and PAW, and any other functional is a single point on that structure, scaled to its own volume but for HSE06 and TASK. The strain lies in the fault's plane, and the crystal is free along the normal. Against measured intrinsic faults in eight fcc metals, three of them from compilations, the median error was 7% (11 mJ/m²) in r²SCAN, 9% in PBEsol and 21% in RPBE. Other stackings weren't checked, nor any hcp metal but Co. The effect of strain or of carriers hasn't been checked against measurements."}, {"for": ["none"], "about": "r²SCAN relaxed a member in the DFT code, with plane waves and PAW, and any other functional is a single point on that structure, scaled to its own volume but for HSE06 and TASK. Against measured intrinsic faults in eight fcc metals, three of them from compilations, the median error was 7% (11 mJ/m²) in r²SCAN, 9% in PBEsol and 21% in RPBE. Other stackings weren't checked, nor any hcp metal but Co."}], "members": [{"member": "−2% of biaxial strain", "r2SCAN": 210.0, "PBEsol": 189.0, "RPBE": 174.0, "LDA": 195.0}, {"member": "none", "r2SCAN": 203.0, "PBEsol": 181.0, "RPBE": 167.0, "LDA": 187.0}, {"member": "+2% of biaxial strain", "r2SCAN": 176.0, "PBEsol": 154.0, "RPBE": 142.0, "LDA": 159.0}], "agreement": {"margin": 2.0, "all methods": {"on_each_member's_sign": {"agree": 3, "disagree": 0}, "on_each_pair's_order": {"agree": 3, "disagree": 0}}, "PBEsol against r2SCAN": {"on_each_member's_sign": {"agree": 3, "disagree": 0}, "on_each_pair's_order": {"agree": 3, "disagree": 0}, "mean_difference": -21.7, "mean_absolute_difference_as_percent_of_the_mean_size": 11.0, "mean_absolute_difference_in_changes_between_members_as_percent_of_their_mean_size": 2.9}, "RPBE against r2SCAN": {"on_each_member's_sign": {"agree": 3, "disagree": 0}, "on_each_pair's_order": {"agree": 3, "disagree": 0}, "mean_difference": -35.3, "mean_absolute_difference_as_percent_of_the_mean_size": 18.0, "mean_absolute_difference_in_changes_between_members_as_percent_of_their_mean_size": 5.9}, "LDA against r2SCAN": {"on_each_member's_sign": {"agree": 3, "disagree": 0}, "on_each_pair's_order": {"agree": 3, "disagree": 0}, "mean_difference": -16.0, "mean_absolute_difference_as_percent_of_the_mean_size": 8.1, "mean_absolute_difference_in_changes_between_members_as_percent_of_their_mean_size": 5.9}}}]}